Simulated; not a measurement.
{"step": "SiH3* → SiH2* + H*", "face": "TiSi(210)", "about": "Part of a network of reactions for the thermal atomic layer deposition of TiSi on itself. The slab was cut from the crystal at rev-vdW-DF2's lattice (a = 6.520, b = 3.632, c = 4.994 Å), and is 8.2 Å thick, with its lowest 56% of atoms held and Si outermost. In rev-vdW-DF2 it had the lowest surface energy of 38 endings of 9 low-index faces that aren't polar, each in its smallest cell, at chemical potentials midway between those of the film's equilibria with its two neighbouring solids. In rev-vdW-DF2's tests of this slab with Cl, CO and an adatom, a finer k-mesh than the energies' moved an energy of adsorption by up to 0.005 eV (0.3%), a wider cell (where the site was the same) by 0.006 eV (0.4%), and more held layers by 0.03 eV (1.6%), where the percentages are of those energies' mean size.", "method": "Plane-wave PAW DFT in our DFT code. rev-vdW-DF2 made the structures and vibrations, from starts that learned potentials proposed, and r²SCAN+rVV10, optB88-vdW and RPBE are single points on those structures. optB88-vdW is close kin to rev-vdW-DF2, so their agreement shows little, and RPBE has no dispersion, so it binds large fragments too weakly. A star marks what is adsorbed. Each fragment is alone in its cell on a clean face, where a film that grows is crowded and rough. Energies are electronic, with no zero-point energy unless they say so. The slab is Ti32Si32, with its lowest 36 atoms held, in a cell of 0.97 nm² by 25 Å, with a dipole correction. Its k-mesh is 2×2 shifted for structures and 3×3 shifted for energies, which are extrapolated from a Gaussian smearing of 0.2 eV. Each energy had a search for lower electronic states. rev-vdW-DF2's also tested for a magnet, and the other methods have spin only where it found one. Wavenumbers are with the slab held still, so by the reduced mass the stretch of a bond to one of its atoms is too low, by up to about half where that atom is much the lighter. Reactants and products are each at their lowest found, and apart, from runs that aren't among those timed here. Atoms count as bonded within 1.22 times the sum of their covalent radii plus 0.1 Å, and hollows of different stacking aren't told apart.", "search": "The learned potential PET-MAD began 18 scans and 40 guesses with the bonds half made, and refined the lowest, which it also tried at 24 other places. Another learned potential climbed from 32 copies of the lowest tops. DFT tried 3 of the lowest paths, and a lower one may exist. Moves between sites and conformers are taken to be faster than the step. One calculator jumped between all these structures, which is the likely cause of any warning on its trajectory's energy.", "known_errors": ["Against 15 barriers of small molecules on Ru, Rh, Ir and NiAl, derived from measurements (three are those of functionals that match molecular beams, one of them RPBE), the mean absolute error was 0.41 eV (46% of the mean size) in rev-vdW-DF2, 0.50 (55%) in r²SCAN+rVV10, 0.35 (39%) in optB88-vdW and 0.16 (18%) in RPBE. On average rev-vdW-DF2 put the 7 from the gas 0.56 eV (77%) too low, the 5 splittings on the surface 0.29 eV (31%) too low and the 3 recombinations 0.28 eV (22%) too high. In rev-vdW-DF2, 29 differences between them of over 0.2 eV (0.87 on average) were 58% off, and 86% had the right sign. So rev-vdW-DF2 missed our pass mark (0.2 eV and 25%, with differences under 50% off and 85% right in sign). RPBE met it. Trends between faces are barely tested. No measured case had a halogen, a precursor or a large ligand, or was on Mo or a silicide.", "A random 162 steps were searched again on PET-MAD alone, about three times as hard and from another seed. In rev-vdW-DF2 its top was over 0.1 eV lower (about 14% of a typical barrier) in 24, and that much higher in 11. Only 10 of the lower ones were converged saddles that lead to the products, and those were at most 0.5 eV lower.", "As a test of the program alone, VASP made r²SCAN+rVV10 single points on the same structures for 1099 steps of smaller fragments without spin. Its barriers differed from our DFT code's by a mean 0.004 eV (0.6% of their mean size), and by at most 0.03."], "outcome": "The top is a saddle that was converged on DFT's forces, with a negative curvature along its mode. DFT relaxations from its two sides gave the structures before and after it. Those could stop at 0.05 eV/Å, so either may be a shelf and no true minimum.", "top_above_the_reactants_eV": {"rev-vdW-DF2": 0.23, "r²SCAN+rVV10": 0.27, "optB88-vdW": 0.26, "RPBE": 0.25, "range": "0.04 eV, 16% of their mean size (0.04 eV without RPBE)"}, "reaction_energy_eV": {"rev-vdW-DF2": 0.07, "r²SCAN+rVV10": 0.11, "optB88-vdW": 0.09, "RPBE": 0.13, "range": "0.06 eV, of values near zero (0.04 eV without RPBE)", "signs": "agree"}, "rates": {"about": "By transition-state theory, at kT/h over the highest in free energy of the top and the two sides, with no tunnelling, diffusion or count of equivalent paths. Where two fragments meet, a constant is per site, and is to be multiplied by both coverages. The adsorbate's atoms vibrate harmonically on a rigid slab, with imaginary modes and those under 50 cm⁻¹ raised to that, which understates the entropy of what is loosely bound.", "°C": [200, 300, 400], "forward": {"rev-vdW-DF2_zero_point_change_to_the_top_eV": -0.08, "rev-vdW-DF2_prefactor_over_the_top_at_300_°C_per_s": "8.7e+12", "log10_rate_constant_per_s": {"rev-vdW-DF2": [11.3, 11.6, 11.9], "r²SCAN+rVV10": [10.8, 11.2, 11.6], "optB88-vdW": [10.9, 11.3, 11.6], "RPBE": [11.0, 11.4, 11.7], "range": [0.5, 0.4, 0.3], "range_without_RPBE": [0.5, 0.4, 0.3]}}, "backward": {"rev-vdW-DF2_zero_point_change_to_the_top_eV": -0.04, "rev-vdW-DF2_prefactor_over_the_top_at_300_°C_per_s": "9.2e+12", "log10_rate_constant_per_s": {"rev-vdW-DF2": [11.7, 11.9, 12.1], "r²SCAN+rVV10": [11.6, 11.9, 12.1], "optB88-vdW": [11.5, 11.8, 12.0], "RPBE": [12.0, 12.2, 12.4], "range": [0.5, 0.4, 0.4], "range_without_RPBE": [0.2, 0.1, 0.1]}}}, "in_rev-vdW-DF2": {"apart": {"SiH3*": "Si to 1 Si and 2 Ti; H to 1 Ti (×2)", "H*": "H to 1 Si and 2 Ti", "SiH2*": "Si to 1 Si and 2 Ti; H to 1 Ti"}, "along_the_path": {"before": {"eV_against_the_top_on_the_structures_mesh": -0.23, "parting_Si1–H4_Å": 1.59, "bonded": "Si to 1 Si and 2 Ti; H to 1 Ti (×2)"}, "top": {"eV_against_the_top_on_the_structures_mesh": 0.0, "parting_Si1–H4_Å": 1.98, "bonded": "Si to 1 Si and 2 Ti; H to 1 Ti (×2)"}, "after": {"eV_against_the_top_on_the_structures_mesh": -0.14, "parting_Si1–H4_Å": 2.6, "bonded": "Si to 1 Si and 2 Ti; H to 1 Ti; H to 2 Ti"}}, "at_the_top": {"bonds_to_the_slab_Å": {"Si1–Si(s)": [2.39], "Si1–Ti(s)": [2.48, 2.63], "H3–Ti(s)": [1.95], "H4–Ti(s)": [1.82]}, "own_bonds_Å": {"Si1–H2": 1.49, "Si1–H3": 1.61}, "bader_charge_e": -0.64, "bader_charges_e": {"Si1": 1.04, "H2": -0.61, "H3": -0.65, "H4": -0.41}, "work_function_eV": {"clean": 4.59, "with_it": 4.46}, "d_band_centre_of_the_bonded_atoms_when_clean_eV": 1.05, "largest_move_of_a_slab_atom_Å": 0.21, "wavenumbers_cm-1": "575i 173 223 323 432 520 539 629 1233 1427 1533 2140", "structure_Å": "Si1 0.00 0.00 1.37; H2 0.34 0.20 2.81; H3 -0.86 -1.35 1.54; H4 0.72 1.75 0.77; Ti(s) -0.08 1.24 -0.78; Ti(s) -0.72 -1.88 -0.33; Si(s) 1.73 -0.97 0.04"}}, "run_times": ["a search for a fragment's poses with the learned potential PET-MAD (68 atoms): 101 s on 16 vCPUs (AMD EPYC).", "a search for a step's saddles with the learned potential PET-MAD (68 atoms): 366 s on 16 vCPUs (Intel Xeon).", "rev-vdW-DF2 search for a saddle and its ends in our DFT code, with the learned potential PET-MAD choosing the steps (68 atoms): 487 s on 16 vCPUs (AMD EPYC).", "rev-vdW-DF2 relaxation of a slab in our DFT code (64 atoms): 52 s on 16 vCPUs (Intel Xeon).", "rev-vdW-DF2 single point on a slab in our DFT code, with a search for lower electronic states, 3 runs (64 to 68 atoms): 60 to 841 s each on 16 vCPUs (AMD EPYC, Intel Xeon).", "r²SCAN+rVV10 single point on a slab in our DFT code, with a search for lower electronic states, 2 runs (64 to 68 atoms): 87 to 346 s each on 16 vCPUs (AMD EPYC, Intel Xeon).", "optB88-vdW single point on a slab in our DFT code, with a search for lower electronic states, 2 runs (64 to 68 atoms): 41 to 72 s each on 16 vCPUs (Intel Xeon).", "RPBE single point on a slab in our DFT code, with a search for lower electronic states, 2 runs (64 to 68 atoms): 25 to 32 s each on 16 vCPUs (Intel Xeon).", "searches for saddles and their ends with a learned potential, and not DFT (68 atoms): 5 s on one shared H100.", "rev-vdW-DF2 force constants of an adsorbate by finite differences in our DFT code (68 atoms): 313 s on 16 vCPUs (Intel Xeon)."]}